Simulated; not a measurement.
{"formula": "Cu2Ga2SeS3", "space_group": "C2", "property": "point defect", "of": {"defect": "Dy on Cu's site"}, "method": {"name": "r²SCAN supercell at one k-point, searched from several starting structures in PBEsol, corrected for its size, and set against HSE06's band edges, with the 4f electrons of Dy held in the core, as many as Dy³⁺ has", "program": "VASP 6.6.1, with our DFT code for the band edges and the permittivity, and pydefect 0.10.1 for the correction", "known_error": "This sort of defect wasn't checked systematically, but donors' levels deeper than 0.1 eV were 0.4 eV from measured ones on average, and anion vacancies' 0.6 eV; any level at which the 4f shell of Dy gains or loses an electron is missing, and so is any charge that needs one; formation energies were 0.5 eV off for Schottky and Frenkel pairs, nearly all in halides, and a like calculation of neutral oxygen vacancies was 0.8 eV off."}, "notes": ["Charges from +2 to 0 were calculated, in a supercell of 48 atoms whose images lie 10.0 Å apart. There, at one mean-value k-point, away from Γ, VASP relaxed nine defect structures with PBEsol, and then, with r²SCAN, the best at each charge that the defect held. A relaxation stops, often at its first step in the second functional, once it is predicted to gain under 4 meV more in the first or 8 meV in the second, and that gain is counted. One that runs out of steps may have up to 50 meV left. The size correction (after Kumagai and Oba) uses a static permittivity of 9.9 to 10.7 by axis.", "Only the nearest neighbours are listed, so longer bonds may be left out.", "The remaining notes are on the crystal's structure and ground state.", "r²SCAN puts Cu's and Ag's filled d levels too high, so such a compound's gap is typically 0.6 to 1.1 eV too narrow, and can close."], "caution": "Some of these results are doubtful; see the notes after them.", "values": {"host_band_gap_eV": 1.93, "stable_charges": [2, 0], "further_charges_may_be_stable": true, "transition_levels": [{"charges": "+2/0", "above_valence_band_eV": 1.34, "below_conduction_band_eV": 0.6}], "formation_energy_with_fermi_level_at_valence_band_top_eV": {"+2": 0.83, "+1": 2.21, "0": 3.5}, "formation_energy_with_fermi_level_in_mid_gap_eV": 2.76, "growth_for_these_energies": {"favours_the_defect": "most", "chemical_potentials_from_elements_at_0_K_eV": {"Dy": -4.23, "Cu": 0.0}, "in_equilibrium_with": ["elemental Cu", "solid CuGaS₂ from the Materials Project", "solid CuGaSe₂ from the Materials Project", "solid Dy₂S₃ from the Materials Project", "solid GaSe from the Materials Project"]}, "capture_of_a_carrier": {"charge_before": 0, "captures": "hole", "zero_phonon_line_eV": 1.3, "relaxation_energy_eV": 0.5, "mean_phonon_energy_meV": 23, "huang_rhys_factor": 21.3, "classical_barrier_to_nonradiative_capture_eV": 0.32, "emission_peak_if_radiative_eV": 0.8, "emission_width_at_300_K_eV": 0.39}}, "structure": {"cell": {"a": 11.926, "b": 5.38, "c": 5.397, "beta": 116.67}, "sites": [["Cu", "4c", 0.1324, 0, 0.8679], ["Ga", "4c", 0.1267, 0.4804, 0.3825], ["Se", "2a", 0, 0.7444, 0], ["S", "2b", 0, 0.2353, 0.5], ["S", "4c", 0.2498, 0.2355, 0.2522]], "relaxed_in": "r²SCAN", "starting_structure": "a calculated one from the Open Quantum Materials Database"}, "ground_state": {"method": "r²SCAN", "program": "our DFT code", "energy_above_hull_meV_per_atom": 5, "magnetic_order": "none"}, "notes_on_the_results": {"notes": ["Aligned by the mean electrostatic potential, HSE06's valence-band top lies 0.67 eV below r²SCAN's, and its conduction-band bottom 0.19 eV above r²SCAN's, whose gap is 1.07 eV with the supercell's settings. Unless it is said below, a deep level stays put while those edges move, so its depth changes by that edge's shift.", "The level (+2/0) takes more than one electron at once, but there the charge +1 lies 0.04 eV higher, so near that a negative U isn't shown.", "At a charge of +2, it has 3 S at 2.58 Å and 1 Se at 2.73 Å, where Cu had 3 S at 2.29 Å and 1 Se at 2.43 Å. At a charge of 0, it has 3 S at 2.55 to 2.65 Å, 1 Ga at 2.82 Å and 1 Se at 2.90 Å, where Cu had 3 S at 2.29 Å and 1 Se at 2.43 Å, and lies 0.5 Å off the site.", "These energies put the crystal 5 meV per atom above its competing phases of other formulas, which is within the functional's error, so it is taken as level with them, which narrows the chemical potentials' range or fixes them.", "At a charge of 0 the defect can capture a hole from the valence-band top, which frees 1.30 eV. The atoms then move, by 4.7 amu^½ Å in mass-weighted distance, and give 0.50 eV to phonons, so the emission peaks at 0.80 eV. Of that relaxation, 0.04 eV is the correction for the cell's size, mostly for the ions' polarisation beyond it. The motion and its forces are only those within the cell. By the forces that set off that motion, the phonons' mean energy is 23 meV, and so the Huang–Rhys factor is 21. That makes the band 0.26 eV wide at half its height in the cold, and 0.39 eV at 300 K. The two states' parabolas cross 0.32 eV up, which is the classical barrier to capture without light. Any error in HSE06's gap passes into these energies. This capture is at the level (+1/0), 1.30 eV above the valence-band top and 0.64 eV below the conduction-band bottom. That isn't among the levels above, since the state at a charge of +1 misses being stable by 0.04 eV where it comes nearest. In that state, with one unpaired electron and 72% of the atoms' spin on one Dy, one Ga and two S, it has 3 S at 2.56 to 2.60 Å, 1 Se at 2.90 Å and 1 Ga at 3.03 Å, where Cu had 3 S at 2.29 Å and 1 Se at 2.43 Å, and lies 0.6 Å off the site. Stiff modes rule the phonons' mean energy, so the Huang–Rhys factor is a lower bound. This isn't the light of a transition within Dy's own d or f shells, which wasn't calculated. In our tests in GaN, this method's emission peaks were 0.15 to 0.9 eV too low.", "At a charge of 0 at least one starting structure didn't settle, or rearranged the whole cell, and is left out. The 4f electrons of Dy are held in the core, so any band edge, level or trapping that they would bring is left out. No run was made at a negative charge, since the search stops where PBEsol shows no level of the defect's own for more electrons, so such a state isn't ruled out.", "These further numbers aren't settled. At a charge of +1 the search for a trapped electron found one that is bound by 0.55 eV, but only 19% of it lies on its leading atom. The distortion that traps the electron costs 0.72 eV, so that its light would peak at 0.66 eV."]}, "run_times": {"this_property": ["Our DFT code, r²SCAN single point (8 atoms, 60 k-points): 6 s on 4 vCPUs (AMD EPYC).", "Our DFT code, HSE06 single point (8 atoms, 5×5×5 k-mesh): 72 s on 16 vCPUs (AMD EPYC).", "Our DFT code, r²SCAN single point with band energies (8 atoms, 128 k-points, bands at 4 k-points): 9 s on 4 vCPUs (AMD EPYC).", "Our DFT code, r²SCAN DFPT Γ-point phonons, permittivity and Born charges with their ground state (8 atoms, 128 k-points, 432-point k-mesh for the density and further k-points of its own for the field's response): 2.0 min on 16 vCPUs (AMD EPYC).", "pydefect, finite-size charge corrections, 17 runs: 2 to 4 s each on 4 vCPUs, summing to 41 s.", "Its runs, timed or not, include those on the perfect crystal, and any on an element, but not those behind its hull of competing phases."]}}